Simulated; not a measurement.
{"formula": "PdPtAuAl", "space_group": "P4mm", "property": "relaxed structure and formation energy", "method": {"name": "r²SCAN", "program": "our DFT code", "known_error": "On alloys and other crystals with few anions or none in our tests, it missed measured formation enthalpies by 0.05 eV per atom and volumes by 1.5% on average. Its competing phases and elements may have used any of our builds. Put on one zero, their energies agreed within 0.13 meV per atom in nine of ten, but about one magnetic run in fifty ended in another state."}, "notes": ["A learned potential took the relaxation's first steps, and DFT finished it. No distortion of lower symmetry was looked for, except any that an order of spins or orbitals brings, so the crystal may be unstable against one.", "The values with spin–orbit coupling rest on a further run, with no atom moved. All the others leave it out. In our tests on six compounds, our DFT code and VASP differed by 0.01 eV per atom on average in the coupling's effect on the formation energy.", "The hull is built from a list of measured and predicted phases of these elements, in the same method. Most of those were relaxed by a learned potential and then loosely by DFT, which in a few left the potential's cell as it was.", "In our tests the cohesive energies of 22 transition metals missed by 0.4 eV per atom on average, and a compound carries its elements' errors in proportion.", "The states at the Fermi level are averaged over about 0.1 eV.", "The formation energy is relative to fcc Pd (ferromagnetic in r²SCAN, unlike the real metal; the moments lower that metal by about 10 meV per Pd atom), fcc Pt, fcc Au and fcc Al.", "Our list of phases has no other structure of this formula, so none was compared."], "values": {"formation_energy_eV_per_atom": -0.648, "energy_above_hull_meV_per_atom": 26, "cohesive_energy_eV_per_atom": 4.85, "band_gap_eV": 0.0, "states_at_fermi_level_per_eV_per_atom": 0.28, "unenhanced_sommerfeld_coefficient_mJ_per_K2_per_mol_of_atoms": 0.65, "density_g_per_cm3": 14.34, "volume_Å3_per_atom": 15.21, "magnetic_order": "none", "formation_energy_with_spin_orbit_eV_per_atom": -0.63, "band_gap_with_spin_orbit_eV": 0.0, "states_at_fermi_level_with_spin_orbit_per_eV_per_atom": 0.28, "dimensions_of_bonding": 3, "is_polar": true, "nearest_neighbours_Å": {"Pt–Al": 2.57, "Pd–Al": 2.58, "Pd–Au": 2.88}, "neighbours": {"Pd": "4 Al at 2.58 Å, 4 Au at 2.88 Å and 4 Pd at 2.90 Å", "Pt": "4 Al at 2.57 Å, 4 Pt at 2.90 Å and 4 Au at 2.93 Å", "Au": "4 Pd at 2.88 Å, 4 Au at 2.90 Å and 4 Pt at 2.93 Å [cuboctahedron]", "Al": "4 Pt at 2.57 Å, 4 Pd at 2.58 Å and 4 Al at 2.90 Å [distorted cuboctahedron]"}, "shortest_distances_of_other_pairs_Å": {"Pd–Pt": 3.11, "Au–Al": 3.58}, "lowest_mixture_of_other_formulas": [{"formula": "PdPtAl", "space_group": "Pnma", "share_of_atoms": 0.75, "formation_energy_eV_per_atom": -0.899, "structure_is_from": "our own calculations"}, {"formula": "Au", "share_of_atoms": 0.25}], "energy_above_that_mixture_meV_per_atom": 26}, "structure": {"cell": {"a": 2.903, "c": 7.22}, "sites": [["Pd", "1a", 0, 0, 0], ["Pt", "1a", 0, 0, 0.4301], ["Au", "1b", 0.5, 0.5, 0.7203], ["Al", "1b", 0.5, 0.5, 0.2168]], "relaxed_in": "r²SCAN", "before_relaxation": {"source": "a calculated one from the Alexandria database", "space_group": "P4mm", "cell": {"a": 2.94, "c": 7.222}, "sites": [["Pd", "1a", 0, 0, 0], ["Pt", "1a", 0, 0, 0.4283], ["Au", "1b", 0.5, 0.5, 0.7186], ["Al", "1b", 0.5, 0.5, 0.2161]]}}, "notes_on_the_results": {"notes": ["No lower state came from starting with parallel spins."]}, "run_times": {"relaxation_and_ground_state": ["The learned potential PET-MAD, first guess at the structure, which DFT may not use (4 atoms): 14 s on 4 vCPUs (AMD EPYC).", "Our DFT code, r²SCAN single point, 4 runs (4 atoms): from 6 s (576 k-points, light settings) to 12 s (576 k-points, spin-polarised, light settings) on 4 vCPUs (AMD EPYC), summing to 36 s.", "Our DFT code, r²SCAN relaxation (4 atoms, 588 k-points, 5 steps): 13 s on 4 vCPUs (AMD EPYC).", "Our DFT code, r²SCAN relaxation (4 atoms, 3,468 k-points, 6 steps): 13 s on 16 vCPUs (AMD EPYC).", "Our DFT code, r²SCAN single point with band energies (4 atoms, 726 k-points, bands at 329 k-points): 13 s on 4 vCPUs (AMD EPYC).", "Our DFT code, r²SCAN single point with density of states (4 atoms, 2,250 k-points): 22 s on 4 vCPUs (AMD EPYC).", "Our DFT code, r²SCAN+SOC single point with density of states (4 atoms, 2,250 k-points): 15 s on 16 vCPUs (AMD EPYC).", "Together these used 14 vCPU-minutes."]}}